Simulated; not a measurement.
{"formula": "Mg4Ta2O9", "space_group": "P-3c1", "property": "Seebeck coefficient against doping and temperature", "of": {"carriers": "holes"}, "method": {"name": "Boltzmann equation at a constant relaxation time, on r²SCAN's bands with spin–orbit coupling", "program": "The DFT code and BoltzTraP2 26.3.1", "known_error": "In our only tests with gaps over 1 eV in r²SCAN, on three oxides and TiCoSb, whose gaps reach 2.2 eV, it fell short of all 14 measured coefficients, typically by a third. Our checks add no k-points between the lines that a note describes, so a value can occasionally be off by several times what they show, above all where many bands cross near an edge, as in a supercell."}, "notes": ["Each mass is that of one parabolic band with as many holes and the same conductivity or Seebeck coefficient.", "The values without an axis are for grains of all orientations side by side.", "While one sign of carrier conducts, the coefficient depends on how the relaxation time changes with energy, and not on its length. The second set of values has scattering in proportion to the density of states, which in doped crystals missed measurements by more, nearly always falling short, and sometimes had the wrong sign.", "Doping only moves the Fermi level in the static crystal's bands, which is crude at 10²¹ per cm³. Phonon drag and polarons are left out, and whether the crystal can be so doped or so heated isn't calculated.", "The remaining notes are on the crystal's structure and ground state.", "In a wide-gap oxide of Ti, V, Nb, Ta, Mo or W, the gap in r²SCAN is typically 0 to 15% below the measured edge of absorption, by our tests."], "caution": "Some of these results are doubtful; see the notes after them.", "structure": {"cell": {"a": 5.156, "c": 14.03}, "sites": [["Mg", "4d", "1/3", "2/3", 0.0162], ["Mg", "4d", "1/3", "2/3", 0.3094], ["Ta", "4c", 0, 0, 0.1426], ["O", "6f", 0.2885, 0, 0.25], ["O", "12g", 0.0287, 0.3467, 0.9153]], "relaxed_in": "r²SCAN", "starting_structure": "a measured one from the Crystallography Open Database"}, "values": {"net_doping_per_cm3": [1e+18, 1e+19, 1e+20, 1e+21], "seebeck_coefficient_microvolt_per_K": {"300 K": [709, 512, 321, 156], "600 K": [801, 603, 405, 211], "900 K": [838, 639, 441, 243]}, "seebeck_coefficient_with_scattering_by_density_of_states_microvolt_per_K": {"300 K": [567, 370, 183, 60], "600 K": [710, 512, 316, 137], "900 K": [777, 578, 381, 189]}, "seebeck_coefficient_by_axis_microvolt_per_K": {"a": {"300 K": [711, 514, 324, 160], "600 K": [804, 606, 408, 214], "900 K": [837, 639, 441, 242]}, "c": {"300 K": [null, null, null, null], "600 K": [null, null, null, null], "900 K": [840, 641, 443, 249]}}, "conductivity_over_relaxation_time_1e18_per_ohm_m_s": {"300 K": [0.0087, 0.086, 0.83, 7.0], "600 K": [0.0053, 0.053, 0.52, 4.8], "900 K": [0.0036, 0.036, 0.36, 3.4]}, "conductivity_over_relaxation_time_by_axis_1e18_per_ohm_m_s": {"a": {"300 K": [0.011, 0.11, 1.1, 9.0], "600 K": [0.0069, 0.069, 0.68, 6.3], "900 K": [0.0048, 0.048, 0.47, 4.4]}, "c": {"300 K": [null, null, null, null], "600 K": [null, null, null, null], "900 K": [0.0013, 0.013, 0.13, 1.2]}}, "fermi_level_below_the_valence_band_top_eV": {"300 K": [-0.13, -0.08, -0.01, 0.06], "600 K": [-0.36, -0.24, -0.12, 0.01], "900 K": [-0.6, -0.42, -0.24, -0.06]}, "conductivity_mass_in_electron_masses": {"300 K": [3.3, 3.3, 3.4, 4.0], "600 K": [5.3, 5.3, 5.4, 5.9], "900 K": [7.8, 7.8, 7.9, 8.4]}, "seebeck_mass_in_electron_masses": {"300 K": [5.3, 5.4, 5.6, 6.5], "600 K": [5.4, 5.4, 5.4, 5.3], "900 K": [4.8, 4.8, 4.8, 4.6]}, "highest_power_factor_over_relaxation_time_1e10_W_per_m_K2_s": {"300 K": 17, "600 K": 21, "900 K": 20}, "doping_at_that_power_factor_per_cm3": {"300 K": 1e+21, "600 K": 1e+21, "900 K": 1e+21}, "seebeck_coefficient_at_that_power_factor_microvolt_per_K": {"300 K": 156, "600 K": 211, "900 K": 243}, "gap_of_these_bands_eV": 4.79}, "ground_state": {"method": "r²SCAN", "program": "dft", "energy_above_hull_meV_per_atom": 0, "magnetic_order": "none"}, "notes_on_the_results": {"notes": ["The bands have a gap of 4.79 eV, against a gap of 4.85 eV without spin–orbit coupling.", "The sums count the calculated bands' states within 1.2 eV of the band edges, with BoltzTraP2's limit on the Fermi function's argument (fd._FD_XMAX) set to 60. For the second set, our script finds the mean squared velocity at each energy in bins of 0.005 meV, on up to eight randomly shifted k-meshes.", "BoltzTraP2 interpolated the bands from 483 k-points that symmetry leaves distinct, and misses further points near the edges by about 1 meV. The crystal's lattice planes lie up to 14.0 Å apart, so each k-point near a band edge was put on a line of 16 across the zone, at right angles to those planes. As a check, the sums were repeated with lines of half as many, and with a Fourier series that is smoother from one line to the next, each time with other random shifts. That changes the given tables of Seebeck coefficients and conductivities by 5% or less, with a coefficient's size taken as at least 86 μV/K and at most 500. Any that it changes by over 5%, or doesn't give, is null, as is an axis's coefficient wherever its conductivity is. So is any mass or power factor that rests on one, or itself changes by over 10%, or whose best doping isn't settled.", "The highest power factor is sought among the dopings of 10¹⁷ to 10²¹ per cm³ that give the coefficient the carriers' own sign, and leave the Fermi level within 0.5 eV of the gap. At 300, 600 and 900 K it is still rising at one of those limits."]}, "run_times": {"this_property": ["r²SCAN+SOC single point with band energies, 6 runs (30 atoms, 36 k-points): from 17 s (bands at 11 k-points) to 3.8 min (bands at 147 k-points) on 16 vCPUs, summing to 12 min.", "BoltzTraP2, band interpolation and Boltzmann transport, 3 runs (30 atoms, 30 bands): from 63 s (247 irreducible k-points) to 81 s (483 irreducible k-points) on 4 vCPUs (Intel Xeon), summing to 3.6 min.", "Together these used 3.4 vCPU-hours."]}}